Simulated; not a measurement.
{"formula": "HfZrZn2", "space_group": "P4/mmm", "property": "Bader charges", "method": {"name": "r²SCAN, with Bader's analysis of the density", "program": "our DFT code", "known_error": "In our tests on over 100 crystals, our DFT code's and VASP's mean charges of an element differed by 0.01 e in the median, and by about 0.3 e at most, in perchlorates, where our DFT code's match a calculation with all the electrons."}, "notes": ["A Bader charge is not an oxidation state: in a salt it's usually smaller, and in an alloy it also counts how the atoms share the space.", "Our own script averages the atoms' charges, and gives any maximum of the density on a bond between two like atoms of a non-metal or metalloid to those atoms.", "Electrons between the atoms, as in an electride, count as an atom's unless the density has a maximum there.", "The values leave out spin–orbit coupling."], "values": {"mean_charges_e": {"Hf": 1.04, "Zr": 1.11, "Zn": -1.08}, "mean_basin_volumes_Å3": {"Hf": 17.1, "Zr": 16.4, "Zn": 19.2}}, "structure": {"cell": {"a": 4.668, "c": 3.302}, "sites": [["Hf", "1a", 0, 0, 0], ["Zr", "1c", 0.5, 0.5, 0], ["Zn", "2e", 0, 0.5, 0.5]], "relaxed_in": "r²SCAN", "starting_structure": "a calculated one from the Alexandria database"}, "ground_state": {"method": "r²SCAN", "program": "our DFT code", "energy_above_hull_meV_per_atom": 19, "magnetic_order": "none"}, "run_times": {"this_property": ["Our DFT code, r²SCAN single point with Bader charges (4 atoms, 2,744 k-points): 37 s on 4 vCPUs (Intel Xeon)."]}}